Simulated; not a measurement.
{"material": "amorphous SiO₂/largely crystalline HfO₂ with an oxide layer of 50% Ba and 50% La, at 3.6×10¹⁴ cations/cm²", "family": "thinner and thicker dipole layers between amorphous silica and largely crystalline hafnia", "design": {"dopant": "La", "codopant": "Ba", "share": 50, "cations": 4}, "added_cations_1e14_per_cm2": {"Ba": 1.81, "La": 1.81}, "method": "Learned potentials made this structure. NEP89 quenched the two films, and PET-MAD relaxed them, and then, with every mass set to 25 u, melted the middle of the stack at 5000 K, held it at 3200 K for 4.5 ps, cooled it to 1400 K in 9 ps and then to 100 K, and relaxed it. r²SCAN at 500 eV (PAW, Γ point, dipole correction) then relaxed it for up to 12 steps, towards 0.12 eV/Å. Atoms tagged 0 stayed where the potentials put them, and those tagged 2 moved as one body. The undoped stacks' and crystalline oxides' values were calculated beforehand in the DFT code, with the same PAW files. A threshold shift is the vacuum step of a blank, which is the same stack with a layer of HfO₂, less this stack's. The blank's layer has as many cations as this one. What HSE06 adds to the blank is taken from a blank with eight. No cell was tested for whether bonds still join the silica to the hafnia.", "check_against_measurements": "At this dose the method failed its check. With La, Al and Y, mean shifts from the blank were 0.165 V off, where predicting no shift gives 0.166, though the three came out in the measured order. From the stack with no layer, which wasn't the check's zero, they were 0.05 V off. The measured values were interpolated or scaled from other doses, and the other elements and quantities are unchecked at this one. No measured shift was compared for Ba. Measured with La alone, in other stacks: −55 mV for each 10¹⁴/cm² (Suarez-Segovia et al., IEEE Electron Device Letters), and −0.35 V from a cap of unknown dose (Sato et al., VLSI Symposium 2008).", "limits": "There is no silicon channel, gate metal or fixed charge, and the layer was put at the interface by hand. The potentials have no explicit long-range electrostatics. PET-MAD's energies favour large dipoles more than r²SCAN's do, so it probably exaggerates differences between layers. The slab's free faces can set its gap. The melt's height is fixed by an assumed volume for each oxide, which the added thickness mostly repeats.", "note": "This is one small glass. Its step scatters from glass to glass by 0.6 to 1.2 V, depending on the layer, so only the mean of many is a prediction. A state's shares are as the DFT code divides it among the atoms, and another division would give other shares.", "zero_of_the_shifts": "The blank only adds HfO₂ to HfO₂, which should shift nothing, yet its vacuum step lies 0.21 ± 0.05 V from that of the stack with no layer, for an unknown cause. So the zero of these shifts is unsure by about that much, and those from the blank were mostly more negative than the measured ones.", "threshold_shift_of_all_cells_V": {"mean": -0.642, "standard_error": 0.069, "cells": 128, "mean_from_the_stack_with_no_layer": -0.429}, "r2SCAN": {"vacuum_step_hafnia_less_silica_eV": -1.696, "slab_gap_eV": 4.22, "highest_filled_state_shares": {"Si": 0.0, "O": 0.94, "Hf": 0.05, "Ba": 0.0, "La": 0.0}, "lowest_empty_state_shares": {"Si": 0.0, "O": 0.4, "Hf": 0.6, "Ba": 0.0, "La": 0.0}, "threshold_shift_V": 0.118, "largest_force_left_eV_per_angstrom": 0.032, "dopants": {"Ba": {"effective_coordination_number": 7.03, "oxygen_bond_angstrom": 2.667, "share_of_its_oxygens_on_Si": 0.57, "share_of_its_oxygens_on_Hf": 0.71}, "La": {"effective_coordination_number": 4.77, "oxygen_bond_angstrom": 2.345, "share_of_its_oxygens_on_Si": 0.73, "share_of_its_oxygens_on_Hf": 0.55}}, "Si_O_Si_bridges": 42, "oxygens_on_one_Si": 13, "O_O_bonds": 0}, "structure_from_the_learned_potentials": {"cell_angstrom": [10.5, 10.5, 28.0], "elements": "Si O O O O Si O Si O O O O O O O O Si O O O O Si Si O Si Si Si Si O O O O O O O O O Si O O O Si Si O O O Si O Si Si Si Si O O Si O O O O O O O Si Si O O Si Si O Si O O O O O O O Hf O O O O O O Hf Hf Hf Hf Hf Hf Hf O O Hf Hf Hf Hf Hf Hf Hf Hf Hf Hf O O O O O Hf O O O Hf O O Hf O O O O O O O O O O O O O Hf O O Hf O O O O O Hf O O O O O O Ba La Ba O O La O O", "tags": "000001100110010111111111100010001000000110111110011101001001010011111110221112121112121112222121111112212212211121221112221222122211222211122112111111111", "positions_angstrom": [[9.438, 1.567, 7.329], [3.667, 6.087, 7.488], [10.252, 8.343, 5.709], [7.912, 2.169, 7.482], [0.241, 3.894, 8.61], [9.79, 2.012, 14.607], [4.612, 8.894, 13.197], [0.986, 3.529, 7.237], [6.335, 0.138, 7.244], [6.271, 6.821, 12.042], [0.735, 2.777, 14.069], [3.45, 8.221, 9.012], [4.907, 9.695, 5.352], [8.793, 5.663, 13.393], [9.073, 8.654, 8.208], [1.975, 3.731, 11.898], [1.939, 5.384, 11.657], [5.892, 1.844, 9.275], [1.418, 5.638, 10.13], [4.44, 0.544, 11.233], [9.1, 1.068, 13.55], [6.1, 7.454, 10.57], [4.185, 9.533, 11.769], [3.239, 6.121, 12.212], [10.425, 5.121, 9.595], [6.342, 1.71, 7.599], [2.511, 9.424, 8.422], [1.383, 8.343, 5.912], [8.903, 3.25, 15.152], [2.467, 2.821, 7.359], [5.47, 8.047, 7.292], [5.261, 2.635, 6.783], [9.418, 7.316, 11.291], [9.355, 0.16, 6.548], [1.267, 4.969, 6.563], [10.402, 2.577, 6.473], [9.43, 6.233, 8.949], [3.481, 10.419, 5.764], [10.253, 1.352, 8.723], [1.703, 10.32, 9.449], [5.397, 6.496, 9.456], [2.72, 5.62, 6.242], [5.009, 3.213, 13.57], [0.706, 5.94, 12.585], [2.315, 1.098, 13.001], [2.532, 9.34, 11.797], [2.074, 2.684, 13.121], [7.583, 8.795, 5.963], [6.082, 9.27, 6.428], [5.774, 1.454, 10.902], [1.471, 10.318, 12.514], [9.063, 7.805, 9.619], [2.229, 6.995, 5.478], [0.373, 0.533, 11.478], [9.071, 9.065, 6.619], [2.196, 9.582, 5.193], [0.809, 9.344, 16.768], [1.453, 8.596, 7.518], [3.56, 4.339, 5.576], [7.476, 8.024, 9.99], [3.37, 10.364, 7.404], [9.743, 9.391, 10.219], [4.518, 7.212, 8.301], [3.714, 2.834, 6.262], [0.702, 9.599, 13.794], [10.159, 1.293, 16.021], [0.6, 8.696, 15.225], [9.623, 5.903, 12.064], [5.789, 2.7, 14.927], [0.183, 0.179, 9.842], [3.396, 3.098, 13.963], [3.457, 1.497, 5.332], [0.354, 9.916, 20.78], [3.859, 2.142, 20.988], [5.622, 6.987, 15.146], [5.48, 2.627, 12.102], [7.208, 1.226, 17.49], [7.357, 0.67, 22.369], [4.041, 3.73, 16.994], [7.353, 9.916, 20.782], [9.626, 4.682, 10.968], [5.632, 6.152, 18.725], [4.491, 1.003, 17.548], [5.605, 7.077, 22.8], [7.332, 4.985, 18.729], [3.857, 0.668, 22.368], [5.631, 2.54, 17.087], [7.494, 10.107, 18.616], [2.246, 7.491, 17.373], [2.106, 8.507, 21.265], [9.106, 3.26, 21.284], [9.104, 4.634, 22.754], [2.107, 1.82, 22.804], [8.991, 7.499, 17.349], [5.606, 8.507, 21.264], [0.462, 10.132, 18.685], [9.014, 2.463, 17.352], [3.804, 4.853, 18.636], [4.772, 6.859, 13.335], [5.538, 7.464, 17.111], [3.785, 10.079, 18.682], [7.355, 5.926, 22.379], [3.855, 5.927, 22.378], [7.309, 8.784, 17.148], [9.105, 7.076, 22.8], [5.604, 9.881, 22.732], [9.625, 8.016, 15.344], [2.104, 4.634, 22.753], [5.607, 3.259, 21.285], [2.049, 0.734, 18.689], [5.63, 3.497, 19.086], [5.65, 9.147, 19.113], [0.355, 5.926, 22.378], [5.304, 4.806, 13.563], [3.854, 4.667, 20.799], [0.356, 0.67, 22.368], [1.821, 7.625, 15.256], [5.124, 8.723, 10.735], [0.345, 6.566, 17.275], [0.355, 4.668, 20.798], [5.605, 4.635, 22.753], [7.356, 4.668, 20.798], [2.079, 8.71, 19.1], [0.356, 2.145, 20.989], [9.108, 9.879, 22.733], [2.104, 7.076, 22.798], [9.378, 0.821, 18.606], [3.856, 7.39, 20.983], [0.355, 7.39, 20.981], [9.106, 8.506, 21.265], [9.044, 6.076, 18.904], [7.476, 6.271, 16.91], [2.108, 3.259, 21.284], [9.107, 1.819, 22.806], [7.355, 7.39, 20.982], [7.358, 2.144, 20.99], [2.123, 3.618, 19.147], [9.016, 3.51, 19.158], [0.41, 4.966, 18.74], [5.609, 1.819, 22.807], [2.107, 9.881, 22.733], [3.786, 6.28, 17.026], [9.175, 8.786, 18.996], [3.851, 9.915, 20.78], [7.11, 0.657, 11.322], [2.182, 2.108, 16.594], [8.508, 9.839, 12.308], [0.464, 5.318, 15.034], [3.904, 8.788, 17.151], [7.348, 3.76, 17.104], [7.226, 4.935, 14.911], [2.147, 6.086, 18.893], [0.164, 3.762, 17.17]]}, "structure_after_r2SCAN": {"cell_angstrom": [10.5, 10.5, 28.0], "elements": "Si O O O O Si O Si O O O O O O O O Si O O O O Si Si O Si Si Si Si O O O O O O O O O Si O O O Si Si O O O Si O Si Si Si Si O O Si O O O O O O O Si Si O O Si Si O Si O O O O O O O Hf O O O O O O Hf Hf Hf Hf Hf Hf Hf O O Hf Hf Hf Hf Hf Hf Hf Hf Hf Hf O O O O O Hf O O O Hf O O Hf O O O O O O O O O O O O O Hf O O Hf O O O O O Hf O O O O O O Ba La Ba O O La O O", "tags": "000001100110010111111111100010001000000110111110011101001001010011111110221112121112121112222121111112212212211121221112221222122211222211122112111111111", "positions_angstrom": [[9.438, 1.567, 7.329], [3.667, 6.087, 7.488], [10.252, 8.343, 5.709], [7.912, 2.169, 7.482], [0.241, 3.894, 8.61], [10.114, 2.282, 14.501], [4.759, 9.107, 13.126], [0.986, 3.529, 7.237], [6.335, 0.138, 7.244], [6.355, 7.01, 12.031], [1.005, 3.056, 13.887], [3.45, 8.221, 9.012], [4.907, 9.695, 5.352], [9.105, 5.89, 13.382], [9.073, 8.654, 8.208], [2.289, 3.977, 11.728], [2.162, 5.613, 11.464], [5.969, 1.925, 9.249], [1.515, 5.766, 9.965], [4.617, 0.722, 11.226], [9.368, 1.291, 13.529], [6.13, 7.55, 10.529], [4.334, 9.705, 11.688], [3.445, 6.39, 12.017], [10.504, 5.174, 9.549], [6.342, 1.71, 7.599], [2.511, 9.424, 8.422], [1.383, 8.343, 5.912], [9.235, 3.522, 15.057], [2.467, 2.821, 7.359], [5.47, 8.047, 7.292], [5.261, 2.635, 6.783], [9.527, 7.406, 11.222], [9.355, 0.16, 6.548], [1.267, 4.969, 6.563], [10.402, 2.577, 6.473], [9.43, 6.233, 8.949], [3.481, 10.419, 5.764], [10.253, 1.352, 8.723], [1.714, 10.346, 9.419], [5.393, 6.54, 9.483], [2.72, 5.62, 6.242], [5.251, 3.447, 13.477], [0.952, 6.157, 12.433], [2.511, 1.362, 12.719], [2.69, 9.524, 11.683], [2.335, 2.929, 12.941], [7.583, 8.795, 5.963], [6.082, 9.27, 6.428], [5.938, 1.617, 10.878], [1.664, 10.554, 12.365], [9.087, 7.821, 9.605], [2.229, 6.995, 5.478], [0.456, 0.652, 11.409], [9.071, 9.065, 6.619], [2.196, 9.582, 5.193], [1.189, 9.634, 16.607], [1.453, 8.596, 7.518], [3.56, 4.339, 5.576], [7.512, 8.028, 9.937], [3.37, 10.364, 7.404], [9.732, 9.488, 10.208], [4.518, 7.212, 8.301], [3.714, 2.834, 6.262], [0.998, 9.904, 13.715], [10.577, 1.62, 15.921], [0.987, 8.971, 15.078], [9.859, 6.04, 12.002], [6.1, 2.953, 14.797], [0.204, 0.219, 9.816], [3.644, 3.256, 13.851], [3.457, 1.497, 5.332], [0.806, 10.368, 20.604], [4.31, 2.594, 20.812], [5.995, 7.309, 14.998], [5.685, 2.86, 12.008], [7.63, 1.611, 17.35], [7.809, 1.122, 22.193], [4.491, 4.138, 16.818], [7.805, 10.368, 20.606], [9.826, 4.757, 10.994], [6.068, 6.57, 18.556], [4.895, 1.387, 17.367], [6.057, 7.529, 22.624], [7.762, 5.393, 18.552], [4.308, 1.12, 22.191], [6.043, 2.904, 16.943], [7.939, 10.495, 18.449], [2.669, 7.869, 17.218], [2.557, 8.959, 21.088], [9.558, 3.712, 21.108], [9.556, 5.086, 22.577], [2.559, 2.272, 22.628], [9.416, 7.873, 17.192], [6.058, 8.959, 21.088], [0.882, 10.535, 18.499], [9.424, 2.845, 17.209], [4.25, 5.262, 18.464], [4.885, 7.092, 13.317], [5.972, 7.859, 16.934], [4.208, 10.468, 18.502], [7.807, 6.379, 22.203], [4.307, 6.379, 22.202], [7.752, 9.176, 16.971], [9.557, 7.528, 22.623], [6.056, 10.333, 22.555], [10.023, 8.272, 15.178], [2.555, 5.086, 22.577], [6.059, 3.711, 21.109], [2.468, 1.124, 18.47], [6.057, 3.911, 18.928], [6.09, 9.563, 18.938], [0.807, 6.378, 22.201], [5.445, 5.053, 13.533], [4.306, 5.119, 20.623], [0.808, 1.122, 22.191], [2.234, 7.923, 15.078], [5.21, 8.869, 10.628], [0.778, 6.918, 17.124], [0.806, 5.12, 20.622], [6.057, 5.087, 22.577], [7.808, 5.121, 20.622], [2.513, 9.122, 18.926], [0.808, 2.597, 20.813], [9.56, 10.331, 22.556], [2.556, 7.528, 22.622], [9.798, 1.222, 18.479], [4.308, 7.842, 20.806], [0.806, 7.842, 20.805], [9.558, 8.958, 21.088], [9.469, 6.489, 18.745], [7.901, 6.649, 16.734], [2.559, 3.711, 21.108], [9.558, 2.271, 22.63], [7.807, 7.842, 20.805], [7.81, 2.597, 20.814], [2.572, 4.032, 18.968], [9.451, 3.935, 18.987], [0.848, 5.362, 18.568], [6.06, 2.271, 22.63], [2.559, 10.334, 22.556], [4.214, 6.672, 16.865], [9.618, 9.186, 18.825], [4.303, 10.367, 20.603], [7.263, 0.819, 11.323], [2.599, 2.523, 16.411], [8.68, 10.043, 12.349], [0.785, 5.62, 14.903], [4.33, 9.175, 16.976], [7.746, 4.139, 16.952], [7.47, 5.243, 14.775], [2.589, 6.498, 18.742], [0.593, 4.128, 17.018]]}, "run_times": ["melt and quench of 2 cells with the learned potential PET-MAD, 64 runs (153 atoms): 1,863 to 4,908 s each on 4 vCPUs (AMD EPYC, Intel Xeon).", "r²SCAN relaxation, 128 runs (153 atoms): 119 to 816 s each on 16 vCPUs (AMD EPYC, Intel Xeon).", "HSE06 single point, 4 runs (153 atoms): 329 to 444 s each on 16 vCPUs (AMD EPYC)."]}